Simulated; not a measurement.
{"series": "P in place of O at the dislocations of ZnO", "what_changes": "the dislocation", "about": "These values are gathered from the members' own records, and the series may have further members that aren't given here. A pair of members is compared in the methods that have both. The methods disagree on it if two put it in opposite orders, each by more than any stated margin, and it's otherwise too close to tell if one is within that margin. Signs are counted likewise. A percentage is null where the mean size is within the margin. Agreement between methods doesn't show that they're right.", "quantities": [{"quantity": "the binding energy at the best place found, with the Fermi level at mid-gap unless a note says otherwise, in eV (positive for attraction)", "methods_and_checks": ["Plane-wave PAW DFT, on periodic arrays of dislocations 1 to 4 nm apart. r²SCAN relaxed the structures, and the other methods are single points. This kind of calculation missed its small check against measurements. In Si, r²SCAN binds neutral O 44% and neutral B 90% more strongly than measured, and neutral Au 53% more weakly, though measurements average over sites. A weaker check of sites, mostly against images of nitride alloys, passed with 9 of 10: in eight cases in GaN, AlN and diamond (four from one experiment) r²SCAN puts the solute on the observed side of the core, as its size alone would, and in GaN it picks the dislocation that gathers more Al, but not the one that gathers more Mg. Binding energies in other hosts, and the charge levels, are unchecked."], "members": [{"member": "perfect basal screw dislocation (shuffle set)", "note": "Its charge is +3 at the core and +5 in the perfect crystal. The guest has left its site and is bonded to three or more O, as when it changes places with a neighbour, both at the core and in the perfect crystal. Its record lists doubts.", "r²SCAN": 3.18, "HSE06": 2.77, "dielectric-dependent r²SCAN hybrid": 2.96}, {"member": "threading edge (a-type) dislocation (8 ring)", "note": "Its charge is +3 at the core and +5 in the perfect crystal. The guest has left its site and is bonded to three or more O, as when it changes places with a neighbour, both at the core and in the perfect crystal. Its record lists doubts.", "r²SCAN": 4.08, "HSE06": 3.87, "dielectric-dependent r²SCAN hybrid": 4.24}, {"member": "threading screw (c-type) dislocation", "note": "Its charge is +3 at the core and +5 in the perfect crystal. The guest has left its site and is bonded to three or more O, as when it changes places with a neighbour, both at the core and in the perfect crystal. Its record lists doubts.", "r²SCAN": 6.1, "HSE06": 5.92, "dielectric-dependent r²SCAN hybrid": 6.17}, {"member": "threading mixed (a+c) dislocation", "note": "Its charge is +5 at the core and +5 in the perfect crystal. The guest has left its site and is bonded to three or more O, as when it changes places with a neighbour, both at the core and in the perfect crystal. Its record lists doubts.", "r²SCAN": 4.06, "HSE06": 4.36, "dielectric-dependent r²SCAN hybrid": 4.81}], "agreement": {"margin": 0.03, "all methods": {"on_each_member's_sign": {"agree": 4, "disagree": 0}, "on_each_pair's_order": {"agree": 5, "disagree": 0, "too_close_to_tell": 1}}, "HSE06 against r²SCAN": {"on_each_member's_sign": {"agree": 4, "disagree": 0}, "on_each_pair's_order": {"agree": 5, "disagree": 0, "too_close_to_tell": 1}, "mean_difference": -0.125, "mean_absolute_difference_as_percent_of_the_mean_size": 6.3, "mean_absolute_difference_in_changes_between_members_as_percent_of_their_mean_size": 24.6}, "dielectric-dependent r²SCAN hybrid against r²SCAN": {"on_each_member's_sign": {"agree": 4, "disagree": 0}, "on_each_pair's_order": {"agree": 5, "disagree": 0, "too_close_to_tell": 1}, "mean_difference": 0.19, "mean_absolute_difference_as_percent_of_the_mean_size": 6.9, "mean_absolute_difference_in_changes_between_members_as_percent_of_their_mean_size": 34.2}}}]}